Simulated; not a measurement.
{"formula": "Rb2BaPbSb2", "space_group": "Pmc2_1", "property": "Mössbauer parameters", "of": {"nucleus": "121Sb"}, "method": {"name": "r²SCAN+rVV10", "program": "dft", "known_error": "In our tests its isomer shifts missed 16 measured ones by 0.5 mm/s on average, and its quadrupole couplings missed 83 measured ones of various elements, three of them Sb's, by 10% in the median."}, "notes": ["The parameters are for atoms at rest. Velocities are for the γ ray of 37.13 keV. The coupling is eQVzz, for the ground level's tabulated quadrupole moment Q of −543 mb (Stone, IAEA, INDC(NDS)-0833, 2021). A site's number counts its element's sites in the structure's order.", "The isomer shift is against InSb, from the density at the nucleus by a straight line that is fitted to the measured shifts of 16 sites. In our tests that line put InSb itself at +0.47 mm/s, and not at zero. How well it ranks similar crystals hasn't been tested.", "Spin–orbit coupling is left out, which can move the gradients at and beside Pb and Sb. In our tests it moved some heavy elements' by next to nothing, and Bi's in Bi₂Se₃ by over half.", "The remaining notes are on the crystal's structure and ground state.", "The ground state's two gaps alone don't show whether spin–orbit coupling has inverted the bands.", "Without spin–orbit coupling, the gap in r²SCAN+rVV10 of a compound of Pb, Bi or Po can be far wider than the real one, as it is in PbTe and Bi₂Te₃.", "With spin–orbit coupling a gap in r²SCAN+rVV10 is usually too narrow, unless the bands are inverted, so it needn't be nearer the real one than the gap without."], "structure": {"cell": {"a": 4.864, "b": 10.181, "c": 9.743}, "sites": [["Rb", "2a", 0, 0.1922, 0], ["Rb", "2b", 0.5, 0.0847, 0.3184], ["Ba", "2a", 0, 0.439, 0.4212], ["Pb", "2b", 0.5, 0.2934, 0.7351], ["Sb", "2a", 0, 0.1507, 0.6006], ["Sb", "2b", 0.5, 0.4271, 0.1436]], "relaxed_in": "r²SCAN+rVV10", "starting_structure": "a calculated one from the Alexandria database"}, "values": {"sites": {"Sb1": {"isomer_shift_mm_per_s": 0.08, "quadrupole_coupling_mm_per_s": 10.12, "Vzz_1e21_V_per_m2": -23.1, "asymmetry": 0.66, "Vzz_axis": "at 89° to its shortest bond (to Pb)"}, "Sb2": {"isomer_shift_mm_per_s": 0.53, "quadrupole_coupling_mm_per_s": -13.3, "Vzz_1e21_V_per_m2": 30.3, "asymmetry": 0.21, "Vzz_axis": "towards a neighbouring Pb"}}, "mean_isomer_shift_mm_per_s": 0.3}, "ground_state": {"method": "r²SCAN+rVV10", "program": "dft", "energy_above_hull_meV_per_atom": 0, "magnetic_order": "none"}, "notes_on_the_results": {"notes": ["By Löwdin's projections, Sb1's valence shell holds 1.68 s and 4.04 p electrons, of which the p orbital along the axis of Vzz holds 1.56 electrons, and the two across it 1.24 each on average; Sb2's valence shell holds 1.62 s and 4.01 p electrons, of which the p orbital along the axis of Vzz holds 1.12 electrons, and the two across it 1.45 each on average. These counts move charge from anions to cations, so they compare only between sites with like neighbours, and to about 0.03 electron. In our tests such counts followed large changes of a gradient, but not always those of about 10%. In a few test crystals an s electron was worth about −19 mm/s of shift, and a p electron +1."]}, "run_times": {"this_property": ["r²SCAN+rVV10 single point with electric field gradients (12 atoms, 84 k-points): 97 s on 4 vCPUs (Intel Xeon).", "r²SCAN+rVV10 single point (12 atoms, 84 k-points): 94 s on 4 vCPUs (Intel Xeon).", "Together these used 13 vCPU-minutes."]}}